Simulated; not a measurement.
{"formula": "BiP4O12", "space_group": "C2/c", "property": "phonon spectrum", "method": {"name": "harmonic phonons by finite displacements in r²SCAN", "program": "The DFT code for the forces and phonopy 4.13 for the interpolation, with our own scripts for the force constants and sums", "known_error": "In our tests of r²SCAN on magnetic insulators, mostly with a U, the highest optical frequency at Γ, without any longitudinal shift, was typically 1% from the measured one and at worst 35% (17 crystals), and the entropy, which lacks the spins' part, up to 22% too low (4)."}, "notes": ["The force constants are from frozen waves at 6 distinct wavevectors, on a superlattice that is at least 14 Å across. The softest waves were calculated again with more k-points.", "The sums over the modes are given whether or not the crystal survives to each temperature, and leave out anharmonicity, thermal expansion and the spins' part.", "An instability between the calculated wavevectors could be missed, as could a weak one to a uniform strain.", "The Debye temperature is that of a Debye spectrum with the same mean frequency, and can lie far from the usual one, which rests on the sound waves.", "The dispersion's lines are in the reciprocal axes of the conventional cell, and run from Γ up to the wave that doubles the primitive cell. A point with * is interpolated, which is least sure for the lowest branches, and can make a real mode imaginary. Without the LO–TO splitting, its longitudinal modes may be too low at ζ = 0, and any interpolated point is less sure. Only the lowest and the highest modes are listed, and … stands for the rest.", "Wavevectors q are in the reciprocal axes of the conventional cell.", "The vibrations are calculated without spin–orbit coupling, which can shift them with such heavy atoms.", "The remaining notes are on the crystal's structure and ground state.", "r²SCAN can choose the wrong magnetic order, or give one to a crystal that really has none."], "caution": "Some of these results are doubtful; see the notes after them.", "values": {"has_imaginary_modes": false, "highest_frequency_cm-1": 1194, "optical_frequencies_at_gamma_cm-1": [66, 68, 81, 98, 101, 105, 109, 115, 125, 127, 127, 133, 138, 139, 154, 155, 158, 165, 172, 176, 180, 184, 198, 202, 218, 220, 224, 254, 258, 281, 283, 297, 300, 300, 317, 325, 327, 332, 333, 355, 364, 366, 367, 378, 381, 405, 406, 406, 410, 414, 416, 448, 448, 449, 463, 473, 476, 478, 501, 527, 531, 543, 547, 566, 572, 574, 574, 675, 688, 715, 720, 742, 759, 785, 798, 897, 898, 944, 946, 981, 982, 984, 1010, 1035, 1042, 1067, 1076, 1082, 1085, 1092, 1100, 1109, 1145, 1145, 1146, 1175, 1181, 1183, 1192], "frequencies_at_zone_boundary_cm-1": {"q = (1, 0, 0)": [24, 48, 63, 66, 77, 88, 88, 95, 106, 108, 108, 115, 116, 132, 132, 133, 140, 142, 150, 151, 170, 170, 172, 173, 194, 196, 200, 204, 210, 215, 253, 271, 281, 287, 305, 309, 311, 313, 320, 330, 331, 344, 353, 355, 363, 364, 371, 371, 400, 407, 409, 415, 417, 419, 435, 447, 453, 456, 470, 472, 477, 500, 530, 539, 541, 545, 568, 571, 575, 576, 680, 684, 716, 718, 742, 763, 785, 797, 897, 897, 942, 945, 963, 970, 989, 990, 1041, 1042, 1062, 1066, 1082, 1087, 1095, 1101, 1107, 1139, 1153, 1155, 1170, 1178, 1180, 1182], "q = (0, 0, 1/2)": [44, 44, 58, 58, 81, 81, 95, 95, 105, 105, 106, 106, 132, 132, 136, 136, 148, 148, 157, 157, 166, 166, 170, 170, 191, 191, 209, 209, 213, 213, 262, 262, 280, 280, 308, 308, 313, 313, 325, 325, 330, 330, 357, 357, 361, 361, 371, 371, 407, 407, 413, 413, 415, 415, 449, 449, 450, 450, 473, 473, 489, 489, 534, 534, 547, 547, 570, 570, 571, 571, 680, 680, 718, 718, 752, 752, 792, 792, 897, 897, 948, 948, 965, 965, 994, 994, 1042, 1042, 1060, 1060, 1084, 1084, 1106, 1106, 1136, 1136, 1146, 1146, 1164, 1164, 1192, 1192], "q = (1, 0, 1/2)": [54, 54, 65, 65, 75, 75, 85, 85, 101, 101, 113, 113, 128, 128, 135, 135, 148, 148, 154, 154, 162, 162, 172, 172, 190, 190, 210, 210, 221, 221, 255, 255, 288, 288, 302, 302, 314, 314, 327, 327, 330, 330, 363, 363, 364, 364, 371, 371, 405, 405, 411, 411, 419, 419, 447, 447, 452, 452, 472, 472, 490, 490, 528, 528, 544, 544, 571, 571, 576, 576, 682, 682, 717, 717, 751, 751, 791, 791, 897, 897, 945, 945, 973, 973, 994, 994, 1039, 1039, 1075, 1075, 1080, 1080, 1095, 1095, 1138, 1138, 1146, 1146, 1172, 1172, 1181, 1181], "q = (1/2, 1/2, 1/2)": [55, 59, 62, 75, 85, 87, 91, 106, 107, 113, 120, 122, 123, 126, 133, 138, 140, 146, 153, 158, 169, 171, 180, 185, 188, 195, 204, 207, 212, 216, 259, 260, 264, 279, 304, 306, 315, 316, 320, 328, 328, 335, 344, 346, 358, 359, 389, 390, 394, 394, 398, 403, 404, 412, 454, 459, 472, 472, 474, 474, 485, 490, 535, 539, 541, 542, 570, 575, 575, 578, 690, 691, 699, 700, 773, 774, 777, 779, 912, 916, 919, 924, 966, 984, 992, 1004, 1041, 1051, 1054, 1055, 1070, 1093, 1097, 1105, 1136, 1140, 1147, 1148, 1169, 1170, 1184, 1188], "q = (1/2, 1/2, 0)": [59, 65, 67, 74, 77, 84, 98, 98, 110, 113, 117, 123, 125, 127, 136, 138, 142, 148, 151, 159, 162, 170, 183, 184, 186, 193, 199, 207, 211, 222, 260, 265, 265, 270, 300, 307, 319, 319, 324, 325, 331, 334, 346, 350, 350, 355, 387, 391, 396, 398, 400, 401, 405, 406, 457, 460, 469, 473, 476, 481, 481, 484, 535, 537, 542, 542, 572, 573, 574, 579, 690, 691, 699, 701, 767, 768, 782, 784, 915, 916, 918, 919, 972, 985, 987, 991, 1049, 1050, 1054, 1055, 1087, 1094, 1098, 1106, 1138, 1140, 1152, 1154, 1171, 1172, 1175, 1177]}, "dispersion_cm-1": {"(ζ, 0, 0)": {"ζ = 0": [0, 0, 0, 66, 68, 81, 98, 101, 105, 109, 115, 125, 127, 127, 133, 138, 139, 154, "…", 1146, 1175, 1181, 1183, 1192], "ζ = 1/2*": [30, 34, 55, 61, 66, 85, 93, 94, 101, 108, 114, 122, 125, 132, 138, "…", 1151, 1173, 1178, 1182, 1188], "ζ = 1": [24, 48, 63, 66, 77, 88, 88, 95, 106, 108, 108, 115, 116, 132, 132, "…", 1155, 1170, 1178, 1180, 1182]}, "(0, ζ, 0)": {"ζ = 0": [0, 0, 0, 66, 68, 81, 98, 101, 105, 109, 115, 125, 127, 127, 133, 138, 139, 154, "…", 1146, 1175, 1181, 1183, 1192], "ζ = 1/2*": [54, 60, 67, 72, 86, 86, 97, 104, 106, 109, 116, 120, 123, 129, 133, "…", 1155, 1170, 1173, 1176, 1177], "ζ = 1": [24, 48, 63, 66, 77, 88, 88, 95, 106, 108, 108, 115, 116, 132, 132, "…", 1155, 1170, 1178, 1180, 1182]}, "(0, 0, ζ)": {"ζ = 0": [0, 0, 0, 66, 68, 81, 98, 101, 105, 109, 115, 125, 127, 127, 133, 138, 139, 154, "…", 1146, 1175, 1181, 1183, 1192], "ζ = 1/4*": [24, 32, 47, 60, 69, 80, 98, 99, 103, 108, 112, 119, 131, 133, 135, "…", 1146, 1168, 1174, 1186, 1194], "ζ = 1/2": [44, 44, 58, 58, 81, 81, 95, 95, 105, 105, 106, 106, 132, 132, 136, 136, 148, 148, 157, 157, 166, 166, 170, 170, 191, 191, 209, 209, 213, 213, "…", 1106, 1106, 1136, 1136, 1146, 1146, 1164, 1164, 1192, 1192]}}, "density_of_states": {"bin_width_cm-1": 100, "percent_of_modes": [8, 18, 8, 15, 12, 8, 2, 6, 1, 7, 7, 9]}, "mean_frequency_cm-1": 508, "mean_frequency_by_element_cm-1": {"Bi": 103, "P": 603, "O": 511}, "debye_temperature_of_the_mean_frequency_K": 975, "widest_gap_cm-1": 99, "branch_groups": [{"branches": 30, "range_cm-1": [0, 224], "kinetic_energy_percent": {"O": 63, "Bi": 20, "P": 18}}, {"branches": 4, "range_cm-1": [253, 288], "kinetic_energy_percent": {"O": 86, "P": 13}}, {"branches": 20, "range_cm-1": [297, 420], "kinetic_energy_percent": {"O": 86, "P": 14}}, {"branches": 8, "range_cm-1": [435, 502], "kinetic_energy_percent": {"O": 65, "P": 35}}, {"branches": 4, "range_cm-1": [526, 547], "kinetic_energy_percent": {"O": 80, "P": 20}}, {"branches": 4, "range_cm-1": [566, 579], "kinetic_energy_percent": {"O": 72, "P": 28}}, {"branches": 4, "range_cm-1": [675, 720], "kinetic_energy_percent": {"O": 60, "P": 40}}, {"branches": 4, "range_cm-1": [742, 798], "kinetic_energy_percent": {"P": 58, "O": 42}}, {"branches": 8, "range_cm-1": [897, 1010], "kinetic_energy_percent": {"O": 78, "P": 22}}, {"branches": 12, "range_cm-1": [1035, 1155], "kinetic_energy_percent": {"O": 72, "P": 28}}, {"branches": 4, "range_cm-1": [1162, 1194], "kinetic_energy_percent": {"O": 61, "P": 39}}], "zero_point_energy_meV_per_atom": 94.6, "vibrational_free_energy_meV_per_atom": {"50 K": 94, "100 K": 93, "200 K": 85, "298 K": 71, "600 K": -3, "1000 K": -151}, "vibrational_entropy_J_per_K_mol_atoms": {"50 K": 1.4, "100 K": 4.5, "200 K": 10.9, "298 K": 16.5, "600 K": 29.7, "1000 K": 41.2}, "isochoric_heat_capacity_J_per_K_mol_atoms": {"50 K": 2.8, "100 K": 6.6, "200 K": 12.2, "298 K": 15.8, "600 K": 21.3, "1000 K": 23.4}, "isochoric_specific_heat_at_298_K_J_per_g_K": 0.513, "mean_on_site_force_constant_N_per_m": {"Bi": 179, "P": 905, "O": 358}, "rms_displacement_along_one_axis_at_298_K_Å": {"Bi": 0.08, "P": 0.082, "O": 0.107}, "rms_displacement_along_one_axis_at_0_K_Å": {"Bi": 0.031, "P": 0.042, "O": 0.061}, "rms_displacement_by_axis_at_298_K_Å": {"Bi": {"a": 0.08, "b": 0.082, "c": 0.081}, "P": {"a": 0.081, "b": 0.08, "c": 0.09}, "O": {"a": 0.105, "b": 0.103, "c": 0.114}}}, "structure": {"cell": {"a": 16.011, "b": 7.117, "c": 9.341, "beta": 124.94}, "sites": [["Bi", "4e", 0, 0.2095, 0.25], ["P", "8f", 0.1399, 0.4725, 0.1224], ["P", "8f", 0.1452, 0.1319, 0.6901], ["O", "8f", 0.0647, 0.4871, 0.4332], ["O", "8f", 0.0617, 0.0576, 0.6989], ["O", "8f", 0.1234, 0.3037, 0.1996], ["O", "8f", 0.1373, 0.1111, 0.5223], ["O", "8f", 0.1569, 0.3501, 0.7403], ["O", "8f", 0.2487, 0.4491, 0.1534]], "relaxed_in": "r²SCAN", "starting_structure": "a calculated one from the Materials Project"}, "ground_state": {"method": "r²SCAN", "program": "dft", "energy_above_hull_meV_per_atom": 58, "magnetic_order": "ferromagnetic", "kind_of_order_is_decided_in_this_method": false}, "notes_on_the_results": {"notes": ["With so small a gap the electrons are smeared by 0.15 eV, as a metal's are, which can put some of them across it.", "The band gap in r²SCAN is too small for Born charges, so the LO–TO splitting is left out near Γ, and the top of each band of modes may be too low. So may the highest frequency, and any gap between the bands may be too wide or not be real.", "The zone's boundary is listed only where a wave doubles the cell. The softest mode there has 65% of its kinetic energy on O and 28% on P. O moves furthest.", "The forces are those of its calculated ferromagnetic order at 0 K.", "The remaining notes are on the crystal's structure and ground state.", "Learned potentials relaxed some other structures of this formula and put them higher, and DFT didn't calculate them, so one may still be lower.", "The magnetic order is undecided, since a rougher run with opposed spins, which are slight within the atomic spheres, ended near or below parallel spins and wasn't followed up.", "In r²SCAN, a gap as narrow as this crystal's is often half the real one, or less.", "By the formula's charges, its Bi has a partly filled s shell, so in the real crystal those ions may split into two valences, and have no moments. In our tests the lowest forms of BaBiO₃, SrBiO₃ and BiO₂ had two Bi sites and no moments."]}, "run_times": {"this_property": ["r²SCAN single point, 288 runs (spin-polarised): from 37 s (34 atoms, 128 k-points) to 14 min (68 atoms, 128 k-points) on 16 vCPUs, summing to 24 h.", "phonopy, phonon spectrum and thermal properties from given force constants (34 atoms): 5 s on 4 vCPUs (Intel Xeon).", "phonopy, phonon density of states from given force constants (34 atoms): 3 s on 4 vCPUs (Intel Xeon).", "phonopy, phonon dispersion from given force constants (34 atoms): 1 s on 4 vCPUs (Intel Xeon).", "Together these used 377 vCPU-hours."]}}